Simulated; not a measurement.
{"formula": "Fe2RuSi", "space_group": "Pmmm", "property": "plasma frequency and Fermi velocity", "method": {"name": "r²SCAN", "program": "The DFT code and BoltzTraP2 26.3.1", "known_error": "In our tests on 28 metals, its plasma frequencies missed the measured ones by 13% in the median and were mostly too high, most of all in the magnets Fe and FeSn, at 1.7 and 2.6 times the measured."}, "notes": ["BoltzTraP2 interpolated the bands from 2304 irreducible k-points. The sums over the Fermi surface are at 300 K, without spin–orbit coupling. The plasma frequency is Drude's, unscreened. All electrons are taken to have one mean free path λ, which isn't calculated. Correlations that make electrons heavier are left out.", "These are the figures of the magnetic order that is given, and can change much with that order.", "The remaining notes are on the crystal's structure and ground state.", "r²SCAN puts the magnetic metals Cr, Fe and Co too low in energy beside many of their compounds, so one that has been made can seem unstable, most of all where that element is among its competing phases.", "r²SCAN can give a metal moments that are too large, or that the real one lacks, and can choose the wrong order."], "caution": "The crystal's structure or ground state is in some doubt; see the notes after the results.", "values": {"plasma_frequency_eV": 3.68, "rms_fermi_velocity_1e5_m_per_s": 3.91, "resistivity_times_mean_free_path_1e-16_ohm_m2": 15.6, "lowest_plasma_frequency_eV": 1.24, "highest_plasma_frequency_eV": 4.56, "resistivity_times_mean_free_path_along_best_axis_1e-16_ohm_m2": 10.7, "resistivity_times_mean_free_path_along_worst_axis_1e-16_ohm_m2": 92.7}, "structure": {"cell": {"a": 2.926, "b": 3.965, "c": 4.169}, "sites": [["Fe", "1a", 0, 0, 0], ["Fe", "1f", 0.5, 0.5, 0], ["Ru", "1d", 0.5, 0, 0.5], ["Si", "1g", 0, 0.5, 0.5]], "relaxed_in": "r²SCAN", "starting_structure": "a calculated one from the Alexandria database"}, "ground_state": {"method": "r²SCAN", "program": "dft", "energy_above_hull_meV_per_atom": 72, "magnetic_order": "antiferromagnetic"}, "notes_on_the_results": {"notes": ["The plasma frequency is 4.56 eV along b, 4.28 along a and 1.24 along c, with a root mean square of 3.68. On their own k-mesh, these sums have 0.41 states per eV and atom at the Fermi level.", "The resistivity times λ is 10.7 × 10⁻¹⁶ Ω m² along a, 11.3 along b and 92.7 along c, with a harmonic mean of 15.6.", "The remaining notes are on the crystal's structure and ground state.", "Another structure of this formula, one built by analogy in space group F-43m, lies 39 meV per atom below the crystal."]}, "run_times": {"this_property": ["r²SCAN single point with band energies, 10 runs (8 atoms, 864 k-points, spin-polarised): from 11 s (bands at 446 k-points) to 29 s (bands at 768 k-points) on 16 vCPUs, summing to 3.3 min.", "BoltzTraP2, band interpolation and Boltzmann transport, 4 runs (8 atoms, 10 bands): from 6 s (138 irreducible k-points) to 35 s (2,304 irreducible k-points) on 4 vCPUs (AMD EPYC), summing to 57 s.", "Together these used 57 vCPU-minutes."]}}